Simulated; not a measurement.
{"formula": "CsLiSeO4", "space_group": "P31c", "property": "lattice thermal conductivity", "of": {"temperature_K": 300}, "method": {"name": "the phonons' Boltzmann equation with three-phonon, four-phonon and isotope scattering, and wave-like tunnelling between branches, on forces from r²SCAN", "program": "The DFT code, phono3py 4.13 and FourPhonon 1.3, with our own scripts for the force constants", "known_error": "In our tests near 300 K, some in PBEsol, crystals that were too anharmonic for this method or had imaginary modes came out at 0.3 to 4 times the measured value."}, "notes": ["The crystal is taken as perfectly ordered, and any mixing of its elements on one kind of site, as in a solid solution, would usually lower the conductivity, and greatly if their masses differ widely.", "An element's sites are numbered in the order in which the structure lists them.", "Wavevectors q are in the reciprocal axes of the conventional cell.", "The remaining notes are on the crystal's structure and ground state.", "The gap in r²SCAN is typically 20 to 30% too narrow, by our tests."], "caution": "Some of these results are doubtful; see the notes after them.", "structure": {"cell": {"a": 5.565, "c": 9.365}, "sites": [["Cs", "2a", 0, 0, 0], ["Li", "2b", "1/3", "2/3", 0.1808], ["Se", "2b", "1/3", "2/3", 0.7941], ["O", "2b", "1/3", "2/3", 0.9697], ["O", "6c", 0.0347, 0.411, 0.7374]], "relaxed_in": "r²SCAN", "starting_structure": "a calculated one, made by putting other elements into a structure from the Materials Project or the Crystallography Open Database and relaxing it with the learned potential PET-OMat"}, "values": {"conductivity_W_per_m_K": null}, "ground_state": {"method": "r²SCAN", "program": "dft", "energy_above_hull_meV_per_atom": 0, "magnetic_order": "none"}, "notes_on_the_results": {"notes": ["The conductivity isn't settled, since the calculation gives its phonons a mean width of 17.6% of their frequencies, counting none as over 100%, which is too wide for the method, whose limit is 8%. That width may be the method's error, since the crystal has stiff bonds, with phonons up to 923 cm⁻¹, and where such bonds swing, as in a molecular ion, this method can overstate four-phonon scattering. Without four-phonon scattering, whose calculated rates are unsure once they are so high, the mean width would be 5.4%. The fitted force constants give no imaginary phonon.", "The solution itself came to 0.54 W/(m K), as a mean over directions. That and the figures below may be far off, and count as no values. In our tests, crystals that were too anharmonic mostly came out at 0.4 to 0.9 times their measured conductivities, but CuI at 4 times. The force constants were fitted to the forces in 100 randomly displaced supercells, with Born charges found by perturbation theory with r²SCAN.", "By direction, the solution came to 0.52 W/(m K) in the plane of a and b, and 0.57 along c.", "The heat capacity is 1.76 MJ/(m³ K). In displacements as large as classical thermal motion's, the cubic forces are 18% of the harmonic ones. The strongest bonds set that figure, which says little of a loosely held atom. Over all the modes, most of which carry little heat, the phonons' widths are on average 17.6% of their frequencies, and would be 5.4% without four-phonon scattering. Four-phonon collisions make 51% of the scattering of those that carry the heat.", "Half of the heat is carried by phonons below 41 cm⁻¹, and nine tenths below 380, in a spectrum that reaches 923 and whose widest gap runs from 485 to 862. Half is carried by free paths of over 1.3 nm, in modes that hold 2.3% of the heat capacity. Half is carried by phonons that are faster than 1.6 km/s, and half by those that live longer than 0.82 ps. These medians follow whichever modes still carry the heat, so more scattering can raise them.", "By frequency, in steps of 50 cm⁻¹ from zero, the shares of the heat are 59, 13, 8, 3, 0, 0, 5, 6 and 4%, with 2% above 450. By branch, counted from the lowest at each wavevector, the first 6 carry 16, 23, 19, 3, 2 and 1%, and the other 36 together 36%.", "These are the 8 modes with the largest shares of the heat on this mesh of 605 wavevectors, each with its number of equivalent wavevectors, its frequency, speed and lifetime, and their joint share: branch 2 at q = (1/11, 0, 0), ×6, 15 cm⁻¹, 2.3 km/s, 12 ps, 8.0%; branch 3 at q = (0, 0, 1/5), ×2, 29 cm⁻¹, 3.8 km/s, 6.9 ps, 6.0%; branch 3 at q = (1/11, 0, 1/5), ×12, 36 cm⁻¹, 3.3 km/s, 1.6 ps, 4.7%; branch 3 at q = (1/11, 0, 0), ×6, 20 cm⁻¹, 3.1 km/s, 1.9 ps, 2.4%; branch 1 at q = (0, 0, 1/5), ×2, 16 cm⁻¹, 2.1 km/s, 7.2 ps, 1.9%; branch 2 at q = (0, 0, 1/5), ×2, 16 cm⁻¹, 2.1 km/s, 7.2 ps, 1.9%; branch 1 at q = (1/11, 0, 1/5), ×12, 16 cm⁻¹, 1.9 km/s, 1.9 ps, 1.9%; branch 2 at q = (1/11, 0, 1/5), ×12, 19 cm⁻¹, 2.2 km/s, 1.3 ps, 1.6%. The modes nearest Γ also stand for the longer waves that the mesh misses, so their shares, and those of the lowest frequencies, depend on the mesh. The four-phonon rates are sampled at random, so the lifetime and share of a mode that is scattered mostly that way can be far off.", "It would be 61% higher without four-phonon scattering, the same with one isotope of each element, and the same by relaxation times, which treat every collision as resisting the flow. Tunnelling between modes gives 62% of it, or 0.34 W/(m K), which is left out of the shares of the heat above. Our own correction for the longest sound waves, which phono3py's mesh samples poorly, gives 5% of the conductivity. In grains of 100 nm, whose walls scatter every phonon, it is 0.53 W/(m K), or 98% as much. That includes 0.34 W/(m K) of tunnelling, which was calculated again with the walls' scattering added to the modes' widths. Of the heat in those grains, tunnelling aside, half is carried below 45 cm⁻¹ and nine tenths below 383, and the lowest three branches carry 56%. With tunnelling, the conductivity within such a grain is 0.52 W/(m K) along a, 0.52 along b and 0.55 along c. Tunnelling isn't calculated again for the mean values without four-phonon scattering and with one isotope of each element, but is held at 0.34 W/(m K).", "By the fitted force constants, the lowest optical mode at Γ is 48 cm⁻¹, with 54% of its kinetic energy on Cs and 41% on O (31% on O2 and 10% on O1); and the lowest mode of the waves that double the cell, at A, is 36 cm⁻¹, moving the atoms mostly perpendicular to c, with 50% of its kinetic energy on Cs, 24% on O (23% on O2) and 24% on Se. Under 40 cm⁻¹ the fit can be off by tens of cm⁻¹, and can hide a weak instability. A mode can be low because its atoms are heavy, so these shares needn't show which atom is held most loosely.", "At 300 K its phonons are strongly damped. Heat then also shifts their frequencies, which is left out, and can change the value by a third or more. The widths and the four-phonon share may be too high, and the conductivity too low, since the crystal has stiff bonds, with phonons up to 923 cm⁻¹, and where such bonds swing, as in a molecular ion, this method can overstate four-phonon scattering.", "A separate calculation of its harmonic spectrum, by frozen waves, found no imaginary mode at its own wavevectors."]}, "run_times": {"this_property": ["Drawing of randomly displaced supercells: 1 s on 4 vCPUs (AMD EPYC).", "r²SCAN single point, 86 runs: from 5 s (70 atoms, 4 k-points) to 24 s (56 atoms, 2×2×2 k-mesh) on 16 vCPUs, summing to 20 min.", "r²SCAN single point, 18 runs (42 atoms): from 22 s (6 k-points) to 47 s (2×2×2 k-mesh) on 4 vCPUs (Intel Xeon), summing to 9.7 min.", "r²SCAN DFPT permittivity and Born charges with their ground state (14 atoms, 48 k-points, further k-points of its own for the field's response): 21 s on 16 vCPUs (Intel Xeon).", "phono3py and FourPhonon, phonon Boltzmann transport with three-phonon scattering and randomly sampled four-phonon processes, after a fit of force constants to given forces (14 atoms, 605 three-phonon q-points): 3.8 min on 16 vCPUs (Intel Xeon).", "Together these used 7.2 vCPU-hours."]}}